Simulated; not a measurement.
{"formula": "ScPd2Ga", "space_group": "Fm-3m", "property": "dilute substitutional solute", "of": {"solute": "Co"}, "method": {"name": "r²SCAN supercell, relaxed in a fixed cell and corrected for its strain", "program": "dft", "known_error": "In pure non-magnetic metals, plain r²SCAN missed 22 measured heats of solution by 0.13 eV on average and up to 0.5, 32 changes of volume by 0.6 Å³ and up to 3.8, with transition metals' the worst, and 18 bindings with a vacancy by 0.07 eV and up to 0.2, and all three heats at saturation were 0.3 to 0.7 eV too high; no compound was checked."}, "notes": ["One atom of Co took the place of one of Pd or Sc or Ga in a supercell of 64 atoms that repeats every 11.0 Å, and the atoms were relaxed in the fixed cell. Each of three unlike sites was calculated."], "caution": "The crystal's structure or ground state is in some doubt; see the notes after the results.", "values": {"replaces": "Pd", "heat_of_solution_from_its_element_eV": 0.24, "chemical_potential_of_the_replaced_atom_for_that_heat_from_its_element_eV": -0.85, "heat_of_solution_at_saturation_eV": 0.24, "change_of_volume_Å3_per_solute_atom": -3.6, "solute_moment_μB": 1.7}, "structure": {"cell": {"a": 6.336}, "sites": [["Sc", "4a", 0, 0, 0], ["Pd", "8c", 0.25, 0.25, 0.25], ["Ga", "4b", 0.5, 0.5, 0.5]], "relaxed_in": "r²SCAN", "starting_structure": "a measured one from the Crystallography Open Database"}, "ground_state": {"method": "r²SCAN", "program": "dft", "energy_above_hull_meV_per_atom": 0, "magnetic_order": "none"}, "notes_on_the_results": {"notes": ["Its heat of solution on Pd is 0.24 eV, counted from ferromagnetic fcc Co (space group Fm-3m, lower in r²SCAN than its usual form). That is for the growth of the host that favours the solute most, with a chemical potential, counted from the element at 0 K, of −0.85 eV for Pd, in equilibrium with solid ScPdGa from the Materials Project. The heat would be 0.75 eV on Sc and 0.81 eV on Ga, in the growth that favours each. So those differences needn't be site preferences. The Co prefers the site of Pd to that of Sc by 0.63 eV where the host is grown poorest in Pd, the site of Pd to that of Sc by 0.39 eV where it is poorest in Sc, and the site of Pd to that of Ga by 0.57 eV where it is poorest in Ga. None of the compounds of Co that were calculated would form first in that growth, so the heat at saturation is the same. The higher the heat at saturation, the less dissolves. r²SCAN puts the magnetic metal Co too low in energy beside many of its compounds, so a heat that is counted from it may be some tenths of an eV too high, above all where the solute loses its moment.", "With the Co on Pd, relaxing moves the nearest atoms: 4 Sc by 0.01 Å inwards; 4 Ga by 0.08 Å inwards; 6 Pd by under 0.01 Å. The Co stays on the site, and as nearest neighbours has 4 Ga at 2.66 Å, 4 Sc at 2.74 Å and 6 Pd at 3.17 Å. By the cell's stress and the host's bulk modulus, each atom of Co would shrink the crystal by 3.6 Å³, or 22% of a mean atom's volume. The Co has a moment of 1.70 μB. A real solute's may fluctuate or be screened, which this calculation can't show, and its size and heat depend on it. The cell has a net moment of 1.79 μB, along the solute's.", "On Sc the Co would change the volume by −6.8 Å³, has a moment of 2.10 μB, and has 8 Pd at 2.57 to 2.63 Å and 6 Ga at 2.97 to 3.53 Å. On Ga it would change the volume by −1.2 Å³, has a moment of 2.02 μB, and has 8 Pd at 2.80 Å and 6 Sc at 2.91 to 3.45 Å.", "No site between the atoms was calculated. Each cell was relaxed again after the Co had been pushed 0.3 Å off its place, so that no symmetry could hold it. That lowered the cell's energy by 0.22 eV for the lone Co on Sc and 0.35 eV for the lone Co on Ga, and the results above are for those forms. A lower form may still have been missed. Zero-point motion and the entropy of vibrations are left out.", "The remaining notes are on the crystal's structure and ground state.", "Learned potentials relaxed some other structures of this formula and put them higher, and DFT didn't calculate them, so one may still be lower."]}, "run_times": {"this_property": ["Choice of a supercell: 3 s on 16 vCPUs (AMD EPYC).", "r²SCAN single point, 3 runs (4 atoms, 3,456 k-points): 8 to 10 s each on 4 vCPUs (AMD EPYC), summing to 27 s.", "r²SCAN single point, 10 runs (64 atoms): from 28 s (3×3×3 k-mesh, spin-polarised) to 11 min (6×6×6 k-mesh) on 16 vCPUs (AMD EPYC), summing to 41 min.", "r²SCAN single point, 2 runs (64 atoms, 6×6×6 k-mesh, spin-polarised): 20 to 31 min each on 32 vCPUs (Intel Xeon).", "r²SCAN relaxation in a fixed cell, 14 runs (64 atoms, 3×3×3 k-mesh): from 15 s (3 steps) to 15 min (spin-polarised, 8 steps) on 16 vCPUs (AMD EPYC), summing to 41 min.", "Together these used 49 vCPU-hours.", "Its runs, timed or not, include those on the perfect crystal, but not any shared ones behind its elements' energies and its competing phases."]}}